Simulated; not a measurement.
{"formula": "USnF6", "space_group": "P2/c", "property": "refractive index and optical absorption", "method": {"name": "r²SCAN+rVV10 by independent particles, moved to HSE06's gap, without excitons, local fields, phonons or spin–orbit coupling", "program": "dft", "known_error": "We have no test on magnets, and in our tests on 54 other crystals with direct gaps over 1.2 eV, it missed the refractive index measured below the gap by 3% on average."}, "notes": ["Spin–orbit coupling, which is left out, splits a partly filled f shell, and may change the gap and this spectrum markedly.", "The onsets share the error of HSE06's gap. We have no test on such magnets, and in our tests on four magnetic dioxides of actinides HSE06 missed the measured gap by 0.3 eV on average.", "Coordinates of k are in the reciprocal axes of the conventional cell.", "The remaining notes are on the crystal's structure and ground state.", "A partly filled 5f shell has several states in r²SCAN, and a calculation can end in one that is up to 0.1 eV per atom above the lowest, with another gap and another ranking of the magnetic orders. In our tests against measurement, r²SCAN bound uranium's fluorides and chlorides too strongly, by 0.06 to 0.24 eV per atom, and most at its highest valences.", "The ground state's moments on uranium are the spins alone, without the orbital moments that spin–orbit coupling brings. The real moments on uranium, and their order, may be quite different, or they may vanish.", "r²SCAN puts the filled 5f levels of uranium too high and the empty ones too low, so the real gap may be much wider than r²SCAN's, as it was by 1.5 to 2 eV in our tests of three dioxides.", "With spin–orbit coupling a gap in r²SCAN+rVV10 is usually too narrow, so it needn't be nearer the real one than the gap without.", "r²SCAN+rVV10 can choose the wrong magnetic order, or give one to a crystal that really has none."], "caution": "Some of these results are doubtful; see the notes after them.", "structure": {"cell": {"a": 6.886, "b": 5.235, "c": 7.769, "beta": 120.05}, "sites": [["U", "2e", 0, 0.0272, 0.25], ["Sn", "2f", 0.5, 0.5257, 0.25], ["F", "4g", 0.1112, 0.2094, 0.0307], ["F", "4g", 0.2517, 0.3201, 0.4274], ["F", "4g", 0.3184, 0.1817, 0.8058]], "relaxed_in": "r²SCAN+rVV10", "starting_structure": "a guess, made by putting other elements into another crystal's structure, and relaxing or resizing it with learned potentials"}, "values": {"refractive_index_at_long_wavelengths": 1.68, "electronic_permittivity": 2.82, "refractive_index_at_589_nm": 1.7, "refractive_index_at_589_nm_by_polarisation": {"along b": 1.67, "nearly perpendicular to the bc plane": 1.71, "at 3° from c": 1.73}, "birefringence_at_long_wavelengths": 0.049, "birefringence_at_589_nm": 0.056, "abbe_number": 41, "onset_of_direct_absorption_at_1_per_μm_eV": 3.73, "onset_above_band_gap_eV": 0.41, "onset_of_direct_absorption_at_10_per_μm_eV": 5.8, "direct_absorption_at_589_nm_per_μm": 0, "efficiency_of_an_ideal_solar_cell_0.5_μm_thick_by_direct_absorption_percent": 1.0}, "ground_state": {"method": "r²SCAN+rVV10", "program": "dft", "energy_above_hull_meV_per_atom": 0, "magnetic_order": "ferromagnetic", "kind_of_order_is_decided_in_this_method": false}, "notes_on_the_results": {"notes": ["Every transition is moved up by 2.41 eV, which makes the least direct gap 3.38 eV, as in HSE06. The band gap in HSE06 is 3.32 eV, and without phonons nothing is absorbed between the two.", "The transition across r²SCAN+rVV10's least direct gap, at the zone-boundary point k = (0.5, 0, 0), is forbidden or nearly so: its Kane energy 2|p|²/m is under 0.01 eV. No transition at that point up to 3.0 eV higher has a mean Kane energy of 1 eV.", "Direct absorption that is under 1 per μm, but can still matter in a thick piece, begins at the least direct gap of 3.38 eV.", "Some polarisation reaches 1 per μm at 3.40 eV, and at 3.91 eV all of them do, a spread of 0.51 eV. The first polarisation lies at 49° from a and the last along b, 90° apart. In between, the strongest absorption falls back to 0.95 per μm, at 3.50 eV.", "Up to 10 eV, the mean ε₂, smoothed by 0.1 eV, has peaks of 0.30 at 3.9 eV, 0.63 at 5.9 eV, 1.0 at 6.6 eV and 5.3 at 9.1 eV.", "The shift exceeds the gap that it corrects, so the strength of the absorption near the edge is uncertain. Where that absorption is strong, the index is uncertain too, even at long wavelengths. In a magnet one shift for all transitions is crude, and those within an ion's own shell, which colour many such crystals, are missing. Local fields would lower the index and the absorption most for light polarised perpendicular to its layers. In our tests on four layered semiconductors, that index less the one within the layers was 0.2 to 0.6 too high, so a large birefringence may be half the real one, and a small one many times too small or of the wrong sign. With uranium, spin–orbit coupling could lower the edge by anything from almost nothing to about 1.2 eV, and no value from this spectrum is corrected for that. If p, d or f levels of uranium form a band edge, spin–orbit coupling mixes them, which can brighten a weak or forbidden transition, though not one that parity forbids, and can shrink the spread between polarisations. r²SCAN+rVV10 misplaces the f levels of uranium, so the transitions from or to them are unreliable.", "The remaining notes are on the crystal's structure and ground state.", "The magnetic order is undecided, since the lowest states are too close to rank with confidence.", "The gap depends on the order: in r²SCAN+rVV10 and on the same k-points, another state, with opposed spins and no net moment, has a gap that is 0.05 eV wider."]}, "run_times": {"this_property": ["HSE06 single point with band energies, 2 runs (16 atoms, 36 k-points, bands at 9 k-points, spin-polarised): 6.7 to 9.3 min each on 16 vCPUs (Intel Xeon).", "PBEsol+U single point, 2 runs (16 atoms, 18 k-points, spin-polarised): 24 to 30 s each on 4 vCPUs (Intel Xeon).", "PBEsol+U search for the lowest filling of the orbitals (16 atoms, 18 k-points, spin-polarised, light settings): 2.4 min on 4 vCPUs (Intel Xeon).", "r²SCAN+rVV10 single point with independent-particle optics, 2 runs (16 atoms, 192 k-points, spin-polarised): 77 s (1 k-point for the optics, 46 empty bands) and 16 min (75 empty bands, k·p interpolation between the k-points) on 16 vCPUs (Intel Xeon).", "Together these used 9.1 vCPU-hours."]}}